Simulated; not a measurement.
{"formula": "Ca3NiCu", "space_group": "P2_1/m", "property": "electric field gradients and quadrupole couplings", "method": {"name": "r²SCAN", "program": "our DFT code", "known_error": "These runs use our DFT code's usual PAW data, as the ground state did."}, "notes": ["The gradients are for atoms at rest. Vzz is the tensor's principal value of largest size. A coupling is the size of eQVzz/h, for the isotope's tabulated quadrupole moment Q (Stone, IAEA, INDC(NDS)-0833, 2021). A site's number counts its element's sites in the structure's order.", "The gradients are those of the magnetic state, whose order, uneven filling of the orbitals or slight distortion can give a site a gradient or an asymmetry that the structure's symmetry forbids. Where it makes a site's atoms differ, the largest is given. An NQR line leaves out the hyperfine field of that order, which would split it."], "caution": "Some of these results are doubtful; see the notes after them.", "structure": {"cell": {"a": 7.924, "b": 4.082, "c": 8.441, "beta": 109.45}, "sites": [["Ca", "2e", 0.092, 0.25, 0.2395], ["Ca", "2e", 0.303, 0.25, 0.923], ["Ca", "2e", 0.6521, 0.25, 0.4103], ["Ni", "2e", 0.0419, 0.25, 0.5601], ["Cu", "2e", 0.6335, 0.25, 0.8012]], "relaxed_in": "r²SCAN", "starting_structure": "a calculated one from the Alexandria database"}, "values": {"sites": {"Ca1": {"Vzz_1e21_V_per_m2": 2.03, "asymmetry": 0.78, "isotope": "43Ca", "quadrupole_coupling_size_MHz": 2.0, "highest_NQR_line_MHz": 0.401}, "Ca2": {"Vzz_1e21_V_per_m2": -1.74, "asymmetry": 0.88, "isotope": "43Ca", "quadrupole_coupling_size_MHz": 1.72, "highest_NQR_line_MHz": 0.338}, "Ca3": {"Vzz_1e21_V_per_m2": -2.34, "asymmetry": 0.63, "isotope": "43Ca", "quadrupole_coupling_size_MHz": 2.31, "highest_NQR_line_MHz": 0.473}, "Ni": {"Vzz_1e21_V_per_m2": 1.47, "asymmetry": 0.36, "isotope": "61Ni", "quadrupole_coupling_size_MHz": 5.75, "highest_NQR_line_MHz": 2.93}, "Cu": {"Vzz_1e21_V_per_m2": -1.48, "asymmetry": 0.19, "Vzz_axis": "at 50° to its shortest bond (to Ca)", "isotope": "63Cu", "quadrupole_coupling_size_MHz": 7.89, "highest_NQR_line_MHz": 3.97}}}, "ground_state": {"method": "r²SCAN", "program": "our DFT code", "energy_above_hull_meV_per_atom": 57, "magnetic_order": "antiferromagnetic", "kind_of_order_is_decided_in_this_method": false}, "notes_on_the_results": {"notes": ["The gradient at Ni is less sure than the known error says. In our repeats of gradients over 0.3 × 10²¹ V/m² that passed our other checks, our DFT code's and VASP's sizes differed by over a quarter at 17 of 48 sites of Ni, against 4% of the sites of most other elements.", "At Ca1, Ca2, Ca3 and Ni, a coarser mesh of k-points may change the gradient by up to a quarter, or by 0.04 × 10²¹ V/m² where it is small.", "Where the asymmetry is near 1, Vzz's sign and axis say little.", "The remaining notes are on the crystal's structure and ground state.", "The magnetic order is undecided, since the lowest states are too close to rank with confidence. DFT often gives a metal weak moments that the real one lacks, so this one's may not be real."]}, "run_times": {"this_property": ["Our DFT code, r²SCAN single point with electric field gradients (20 atoms, 378 k-points, spin-polarised): 6.5 min on 16 vCPUs (Intel Xeon).", "Our DFT code, r²SCAN single point with electric field gradients on a coarser k-mesh as a check (20 atoms, 180 k-points, spin-polarised): 84 s on 16 vCPUs (Intel Xeon).", "Together these used 2.1 vCPU-hours."]}}